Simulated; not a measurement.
{"formula": "CsMnCmSe3", "space_group": "Cmcm", "property": "refractive index and optical absorption", "method": {"name": "r²SCAN+rVV10 by independent particles, moved to HSE06's gap, without excitons, local fields, phonons or spin–orbit coupling", "program": "dft", "known_error": "We have no test on magnets, and in our tests on 54 other crystals with direct gaps over 1.2 eV, it missed the refractive index measured below the gap by 3% on average."}, "notes": ["Spin–orbit coupling, which is left out, narrows the band gap by an estimated 0.06 eV, and may move the onsets by as much.", "The onsets share the error of HSE06's gap. We have no test on such magnets, and in our tests on four magnetic dioxides of actinides HSE06 missed the measured gap by 0.3 eV on average.", "The remaining notes are on the crystal's structure and ground state.", "Nearly all the compounds of Cm from which the hull is built are copies of like elements' compounds, so a missing competing phase is likelier than usual.", "Without a U, the gap in r²SCAN+rVV10 of a compound with moments on an open d shell can be several times too narrow.", "r²SCAN+rVV10 can choose the wrong magnetic order, or give one to a crystal that really has none."], "caution": "The crystal's structure or ground state is in some doubt; see the notes after the results.", "structure": {"cell": {"a": 4.236, "b": 15.719, "c": 11.197}, "sites": [["Cs", "4c", 0, 0.2606, 0.25], ["Mn", "4c", 0, 0.5406, 0.25], ["Cm", "4a", 0, 0, 0], ["Se", "4c", 0, 0.9473, 0.25], ["Se", "8f", 0, 0.3788, 0.5589]], "relaxed_in": "r²SCAN+rVV10", "starting_structure": "a guess, made by putting other elements into another crystal's structure, with its cell estimated from like compounds, by learned potentials and a fit to DFT's volumes"}, "values": {"refractive_index_at_long_wavelengths": 2.29, "electronic_permittivity": 5.27, "refractive_index_at_589_nm": 2.44, "refractive_index_at_589_nm_by_polarisation": {"along a": 2.5, "along b": 2.28, "along c": 2.55}, "birefringence_at_long_wavelengths": 0.189, "birefringence_at_589_nm": 0.27, "abbe_number": 10, "onset_of_direct_absorption_at_1_per_μm_eV": 3.08, "onset_above_band_gap_eV": 0.16, "onset_of_direct_absorption_at_10_per_μm_eV": 3.17, "direct_absorption_at_589_nm_per_μm": 0, "efficiency_of_an_ideal_solar_cell_0.5_μm_thick_by_direct_absorption_percent": 3.8}, "ground_state": {"method": "r²SCAN+rVV10", "program": "dft", "energy_above_hull_meV_per_atom": 0, "magnetic_order": "antiferromagnetic", "kind_of_order_is_decided_in_this_method": false}, "notes_on_the_results": {"notes": ["Every transition is moved up by 0.88 eV, which makes the least direct gap 2.95 eV, as in HSE06. The band gap in HSE06 is 2.92 eV, and without phonons nothing is absorbed between the two.", "The transition across r²SCAN+rVV10's least direct gap is forbidden or nearly so: its Kane energy 2|p|²/m is under 0.01 eV. The first transition at that point whose mean Kane energy is 1 eV or more lies 1.64 eV higher.", "Some polarisation reaches 1 per μm at 3.05 eV, and at 3.22 eV all of them do, a spread of 0.17 eV. By axis, it is first reached at 3.11 eV along a, 3.22 eV along b and 3.05 eV along c.", "Up to 10 eV, the mean ε₂, smoothed by 0.1 eV, has peaks of 4.1 at 3.6 eV, 5.3 at 4.5 eV and 6.3 at 7.3 eV.", "Sunlight (AM1.5G) offers 2.3 mA/cm² above the band gap of 2.92 eV, of which a film 500 nm thick on a mirror, with no reflection at its front, absorbs 1.6. With only the radiative loss of a perfect absorber with that gap, a film's efficiency would be 3.8%.", "In a magnet one shift for all transitions is crude, and those within an ion's own shell, which colour many such crystals, are missing. Its magnetic order, with its orbitals, has less symmetry than the given structure, and so adds to any difference between polarisations. Domains, or warmth, would average that part out. If p, d or f levels of Cm form a band edge, spin–orbit coupling mixes them, which can brighten a weak or forbidden transition, though not one that parity forbids, and can shrink the spread between polarisations. r²SCAN+rVV10 misplaces the f levels of Cm, so the transitions from or to them are unreliable.", "The remaining notes are on the crystal's structure and ground state.", "The magnetic order is undecided, since the lowest states are too close to rank with confidence.", "In rougher runs, whose k-points may differ, another magnetic order lies only 1.0 meV per Mn or Cm atom above the one that is given, and has a gap in r²SCAN+rVV10 that is about 0.8 eV narrower.", "In its magnetic order, a distortion shifts atoms by up to 0.01 Å, which is averaged out in the structure that is given."]}, "run_times": {"this_property": ["HSE06 single point with band energies (24 atoms, 12 k-points, bands at 8 k-points, spin-polarised): 22 min on 32 vCPUs (Intel Xeon).", "r²SCAN+rVV10 single point with independent-particle optics, 2 runs (24 atoms, 60 k-points, spin-polarised): 2.9 min (1 k-point for the optics, 114 empty bands) and 1.8 h (198 empty bands, k·p interpolation between the k-points) on 16 vCPUs.", "Together these used 40 vCPU-hours."]}}